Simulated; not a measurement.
{"defect": "interstitial O", "stack": "HfO₂/SiO₂ on Si(110)", "model": "The clean cell has 290 atoms and is 10.9 × 11.5 Å in the plane. It repeats 15 Å of Si, 5 Å of amorphous SiO₂, 10 Å of amorphous HfO₂ and 5 Å of amorphous SiO₂, with no vacuum. The channel's two faces have 20 Si–O and 4 Si–H bonds. The film has just enough oxygen to close every shell. The learned potentials NEP89 and PET-MAD melted the film and cooled it over about 160 ps, with restraints that kept the faces' chosen bonds, the layers and a small dipole, and kept it from crystallising. It was chosen from several such quenches for a clean gap and a weak field in the channel, in r²SCAN. r²SCAN made and undid 24 defects in it, to let it settle, and relaxed its atoms and its period. A real interface has many local structures, and this is only one model.", "method": "Plane-wave PAW DFT in our DFT code, with waves that fade out about a cutoff of 510 eV and end at 561, the one k-point (¼, ¼, ¼) and 0.01 eV of Gaussian smearing. The meta-GGA r²SCAN and the screened hybrid HSE06 each relaxed all the atoms, at a fixed lattice. The learned potential PET-MAD, which knows no charge, relaxed 92 starts near this site and proposed 14 forms. Rough neutral single points, and then the relaxed states' orbitals, suggested which charges could be stable with the Fermi level between about -1.6 and 2.7 eV on HSE06's scale below. No charge past ±4 was tried, nor past ±2 in a cell that differs from the clean one only by an O atom or an added H. r²SCAN relaxed the likeliest forms, and some that were built by rule, with the charge +2, +1, 0, −1 or −2. In each charge that it held, it also relaxed any new form among the lowest two that another learned potential found from those forms and 32 or more distortions. That search had two rounds, whose starts and forms are counted together, repeats included. The second had more and other distortions, and handed up to twice as many forms to r²SCAN. HSE06 relaxed the lowest of them and further starts, with the charge +1, 0, −1 or −2. Each charge's lowest state was then solved again, in every functional, with a free spin and a search for lower electronic states. A charge counts only if it stays at the defect. Its periodic images are removed by this study's own solution of Komsa and Pasquarello's model, with a Gaussian charge and a fitted dipole between layers of calculated permittivity, lined up at the far atoms. As a check, HSE06 relaxed each state again in a cell of twice the area, without that search. A layer's band edges are calculated apart, in the same functional on a k-mesh, and lined up by the potential at its inner atoms. They are the bulk material's, and lack a thin layer's confinement, though a monolayer's are those of the lone sheet. A crystal's have r²SCAN's shift from spin–orbit coupling, which nothing else has, and a glass's lie in the tails of its bands. No energy has vibrations or temperature.", "known_errors": "Against 10 measured levels of dangling bonds at Si and SiC under SiO₂, HSE06 was 0.58 eV off on average (28% of the gap). That failed our check, as it did no better between like cases than predicting no change. On Si its +1/0 levels were on average 0.31 eV too low (28%), and its 0/−1 levels 0.13 eV too high (12%). Against 46 measured levels of main-group defects in bulk crystals, placed in the middle of such stacks' channels, HSE06 gave a value for 43, and was 0.13 eV off on average (7% of the gap). That missed our marks, but beat predicting no change between like cases. Against 24 measured levels of transition metals placed likewise, HSE06 was 0.18 eV off on average (13% of the gap). That passed our check. Against 9 measured levels in insulators, which are less surely assigned, HSE06 gave a value for 7, and was 0.54 eV off on average (8% of the insulator's calculated gap), mostly too low. That missed our marks, but beat predicting no change between like cases. Against 36 measured valence offsets at insulators, HSE06 was 0.73 eV off on average (36% of their size), mostly too low. That missed our marks, but beat predicting no change between like cases. HSE06's isotropic hyperfine couplings were a median of 22% from 9 measured ones. That missed our marks, but beat predicting no change between like cases. This stack's HSE06 barrier for holes from Si into amorphous SiO₂, as a mean over its interfaces, is 0.91 eV (20%) under the median of 4 laboratories' measurements. This stack's HSE06 barrier for holes from amorphous HfO₂ into amorphous SiO₂, as a mean over its interfaces, is 0.26 eV (25%) under the median of 2 laboratories' measurements. This stack's HSE06 barrier for electrons from the valence edge of Si into amorphous SiO₂, as a mean over its interfaces, is 0.33 eV (8%) under the median of 2 laboratories' measurements. A 4×4 k-mesh moved r²SCAN's formation energies of seven defects by up to 0.03 eV (about 1%) in a stack on Si that is 12 Å wide, and a Si vacancy's by 0.18 eV (about 5%) in one of 11 Å. The search for forms had one round unless the method says two, and it can miss a lower one, above all in a glass. After one round, a harder search put some charge over 0.1 eV lower in r²SCAN in 18 of 70 random defects, by 0.55 eV on average (19% of those formation energies) and up to 1.3. After two, a third round did so in 8 of 50 others, by 0.47 eV on average (23% of those formation energies) and up to 1.0. A state with fewer than two unpaired electrons had our DFT code's light search for lower electronic states, and its standard one lowered none of 180 such states. In 139 defects, VASP's r²SCAN levels on the same structures differed by 0.02 eV on average (0.8% of the first layer's HSE06 gap).", "notes": ["In charge −1 an unpaired electron is centred there. A carrier on such an atom counts as staying at the defect, but the place given and the model of the images don't follow it there. ", "In HSE06's charge 0 the added atom has pushed one of the stack's own over 2 Å away. The place given is the added atom's, and the trap may lie several Å from it.", "The defect may have further levels in its own layer's wider gap, since a charge whose orbital lies in the bands of Si can't be kept on it here.", "At a level outside the gap of Si, one of the two charges would in time give its carrier to those bands. It stays at the defect here, since this thin cell's gap is wider or its own atoms hold it."], "conventions": "Edges, levels and orbitals count from each functional's own valence edge of Si, where that layer comes nearest to the defect. A formation energy has the Fermi level there, and exchanges atoms with O₂ molecules. Atoms keep their numbers in the clean stack. The near atoms' places count from the defect's centre, with z across the layers. Each is at its periodic image nearest that, so a bond may cross the cell's edge. An IAO charge is an atom's charge in our DFT code's intrinsic atomic orbitals. A distortion includes any shift of whole layers against each other, which so small a cell can exaggerate.", "band_edges_eV": {"HSE06": {"Si": {"valence": 0.0, "conduction": 1.13}, "amorphous SiO₂": {"valence": -3.58, "conduction": 3.9}, "amorphous HfO₂": {"valence": -2.85, "conduction": 2.7}}, "HISS": {"Si": {"valence": 0.0, "conduction": 1.41}, "amorphous SiO₂": {"conduction": 4.46}, "amorphous HfO₂": {"valence": -3.23, "conduction": 3.12}}, "TASK": {"Si": {"valence": 0.0, "conduction": 1.0}, "amorphous SiO₂": {"valence": -3.39, "conduction": 5.11}, "amorphous HfO₂": {"valence": -2.6, "conduction": 2.72}}, "r²SCAN": {"Si": {"valence": 0.0, "conduction": 0.76}, "amorphous SiO₂": {"valence": -3.0, "conduction": 3.37}, "amorphous HfO₂": {"valence": -2.37, "conduction": 2.08}}, "G₀W₀ from HSE06, in the bulk crystal, on HSE06's scale, with no like correction to the defect's levels": {"known_error": "G₀W₀'s edges aren't shown to be better than the hybrids'.", "Si": {"valence": -0.55, "conduction": 0.86}}}, "lowest held charges as the Fermi level rises through the gap of Si": {"HSE06": ["0"], "HISS": ["0"], "TASK": ["0"], "r²SCAN": ["0"]}, "charge_transition_levels": [{"charges": "0/−1", "against Si": {"over the conduction edge": ["HSE06", "HISS", "TASK", "r²SCAN"]}, "in_HSE06": {"both_charges_can_be_the_lowest": false, "mass_weighted_distortion_angstrom_root_u": 12.9, "note": "The two charges differ in their bonds, so the distortion and any relaxation energy include that rebonding, which may have a barrier.", "from the edges of Si, eV": {"under_conduction": -3.65}, "from the edges of amorphous SiO₂, eV": {"over_valence": 8.36}, "from the edges of amorphous HfO₂, eV": {"over_valence": 7.63, "under_conduction": -2.08}, "eV in a cell of twice the area": 4.74}}, {"charges": "0/−2", "eV": {"HISS": 3.06, "TASK": 2.62, "r²SCAN": 2.33}, "against Si": {"over the conduction edge": ["HSE06", "HISS", "TASK", "r²SCAN"]}, "in_HSE06": {"both_charges_can_be_the_lowest": true, "mass_weighted_distortion_angstrom_root_u": 13.1, "note": "The two charges differ in their bonds, so the distortion and any relaxation energy include that rebonding, which may have a barrier.", "from the edges of Si, eV": {"over_valence": 2.64, "under_conduction": -1.52}, "from the edges of amorphous SiO₂, eV": {"over_valence": 6.22, "under_conduction": 1.25}, "from the edges of amorphous HfO₂, eV": {"over_valence": 5.5, "under_conduction": 0.06}, "eV in a cell of twice the area": 2.66}}, {"charges": "−1/−2", "against Si": {"in the gap": ["HSE06", "HISS", "TASK", "r²SCAN"]}, "in_HSE06": {"both_charges_can_be_the_lowest": false, "mass_weighted_distortion_angstrom_root_u": 3.0, "from the edges of Si, eV": {"under_conduction": 0.62}, "from the edges of amorphous SiO₂, eV": {"under_conduction": 3.39}, "from the edges of amorphous HfO₂, eV": {"over_valence": 3.36, "under_conduction": 2.2}, "at the fixed atoms of charge −1": {"relaxation_energy_eV": 0.38}, "eV in a cell of twice the area": 0.57}}], "to_add_to_HSE06's_formation_energies_eV": {"with O from amorphous SiO₂ that is in equilibrium with the element Si": 4.29}, "charges_tried_and_not_held": {"HSE06": {"+1": "a hole lay in the stack's own filled states, wholly or in part"}, "r²SCAN": {"+2": "a hole lay in the stack's own filled states, wholly or in part", "+1": "a hole lay in the stack's own filled states, wholly or in part"}}, "agreement_of_the_functionals": {"formation_energies_of_one_sign": "3 of 3"}, "run_times": ["r²SCAN relaxation in our DFT code, 5 runs (290 to 291 atoms): 198 to 724 s each on 16 vCPUs (AMD EPYC, Intel Xeon).", "search of the defect's forms with the learned potential PET-MAD, 2 runs (291 atoms): 526 to 689 s each on 16 vCPUs (Intel Xeon).", "r²SCAN single point with a search for lower states in our DFT code (290 atoms): 184 s on 32 vCPUs (AMD EPYC).", "r²SCAN rough single points on the proposed forms in our DFT code, 4 runs (291 atoms): 133 to 289 s each on 16 vCPUs (AMD EPYC 9755, Intel Xeon).", "r²SCAN relaxation in our DFT code, 17 runs (290 to 291 atoms): 14 to 25 s each on one H100.", "relaxations with a learned potential, and not DFT, 4 runs (291 atoms): 4 to 13 s each on one shared H100.", "r²SCAN single point with a search for lower states in our DFT code, 3 runs (291 atoms): 19 to 20 s each on one H100.", "HSE06 relaxation in our DFT code (290 atoms): 464 s on 32 vCPUs (AMD EPYC).", "HSE06 single point with a search for lower states in our DFT code (290 atoms): 86 s on one H200.", "HSE06 relaxation in our DFT code, 8 runs (291 to 581 atoms): 23 to 165 s each on one H100.", "HSE06 single point with a search for lower states in our DFT code, 4 runs (291 atoms): 63 to 75 s each on one H100.", "HISS single point with a search for lower states in our DFT code, 3 runs (291 atoms): 78 to 95 s each on one H100.", "HISS single point with a search for lower states in our DFT code (290 atoms): 100 s on one H200.", "TASK single point with a search for lower states in our DFT code, 3 runs (291 atoms): 20 s each on one H100.", "TASK single point with a search for lower states in our DFT code (290 atoms): 185 s on 32 vCPUs (AMD EPYC)."]}